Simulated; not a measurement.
{"property": "core-level binding energies and their shifts (XPS)", "surface": "bare Mo(110)", "species": "Si(nPr)Cl3 (trichloro(propyl)silane), adsorbed whole. 2 of its Cl are each bonded to 1 Mo of the surface.", "structure_from": "r²SCAN+rVV10 in our DFT code relaxed it, after a search with a learned potential. It's the lowest structure found in which the adsorbate stays whole, but the search also met a lower product of a reaction. In that functional it lies at -1.02 eV from the clean slab and the free adsorbate.", "series": ["Core levels after adsorption of Si(nPr)Cl3 on the close-packed faces of bare metals, changing the metal", "Core levels after adsorption of Si(nPr)Cl3 on the metals, nitrides and oxides that meet in selective deposition, changing the surface"], "slab": "The slab was cut from the bulk crystal, with 4 atomic layers. The lowest 2 are held at the bulk's places. Here its cell has 64 Mo, Si, 3 C, 7 H and 3 Cl in all, on 1.12 nm², which makes 0.89 of the added species per nm².", "definition": "A binding energy is the energy that takes one electron out of that atom's core shell, with the other electrons relaxed and the nuclei held, as in the main line of an X-ray photoelectron spectrum (XPS). It counts from the Fermi level. For a shift from a gas, the clean face's work function is added. A shift is this line less the other, so that a positive one is a higher binding energy. Its initial-state part is the change in the depth of the shell's Kohn–Sham level without a hole, and its final-state part is the rest, which is negative where the hole is better screened. Satellites, multiplets and vibrations are left out.", "method": "Plane-wave PAW DFT in VASP 6.6.1, in r²SCAN, RPBE and PBEsol, all on that one structure, with a cutoff of 450 eV, real-space projectors, Gaussian smearing of 0.15 eV, a Γ-centred 3×3 mesh, and the Coulomb kernel cut off across the vacuum. The PAW files are Mo_sv, Si_GW, C, H and Cl_GW. Each energy is the difference of two self-consistent total energies, with and without the hole (ΔSCF). The hole is spherical and has no spin, and the rest of the core is frozen. The runs have no spin. The electron goes to the Fermi level. Our own classical correction, for a charge and its mirror image with the calculated dipole, takes out the repulsion of the hole's periodic images. Charges are Bader's, from critic2, and count the hole's own. They're only a rough guide to a shift, since a hole makes its atom's basin swell, and the border between two atoms of one element moves easily. So a species' gain of Bader electrons overstates what the hole draws from the slab, most of all where its atom is bonded to the surface. A bond here is a distance within about 0.4 Å of the sum of two covalent radii.", "scale": "The calculation gives only differences, so each functional is made to match one measured line of each element, which no shift depends on: Si 2p3/2 at 107.1 eV in SiH4 gas (our estimate from the 107.3 eV that Ozaki et al., 2016 give for Si 2p, which we take for the doublet's centre); Cl 2p3/2 at 207.39 eV in HCl gas (as given by Beach, 1985); C 1s at 290.84 eV in CH4 gas (as given by Wang and Chong, 2025); Mo 3d5/2 at 227.9 eV from the Fermi level in molybdenum (as given by the X-Ray Data Booklet).", "known_errors": "Our lab check was on faces of metals, clean and with atoms or small molecules. r²SCAN missed 19 measured shifts of the substrate's own top atoms by 0.07 eV on average, or 20% of their mean size (RPBE by 0.06 eV and PBEsol by 0.06 eV), and by 0.1 at most, and had the right sign in 15 of the 15 of 0.2 eV or more. It missed 34 binding energies by 0.20 eV on average, or 0.05% (RPBE by 0.26 eV and PBEsol by 0.27 eV), and by 0.7 at most. In a change of those from one species or surface to another it missed by 0.29 eV, or 23% of the changes' mean size. That met our own marks. It had no case like this one, with such a species on this sort of substrate, so these values' errors may be larger. On the molecules by which we chose the PAW files, r²SCAN's shifts differed on average from those of all-electron PySCF, whose whole core relaxes, by 0.18 eV for Si (7%; 6 molecules; 0.11 eV in the final-state part alone), 0.09 eV for Cl (3%; 7 molecules; 0.03 eV in the final-state part alone), 0.05 eV for C (1%; 10 molecules; 0.03 eV in the final-state part alone) and 0.17 eV for Mo (3%; 4 molecules; 0.04 eV in the final-state part alone). In tests on Al, Cu or Ru, a line moved by 0.02 eV on average and 0.07 at most with the holes twice as far apart, at the same coverage (6 holes, in PBEsol); by 0.01 eV on average and 0.02 at most with a finer k-mesh (6 holes, in PBEsol); by 0.04 eV on average and 0.14 at most with a cutoff of 600 eV and exact projectors (6 holes, in r²SCAN). At the top of a tall species the holes' distance moved one by 0.11 eV. No thicker slab of a metal was tested. No shift of a surface species from a free molecule was checked against measurements, and such a one also has the error of the face's vacuum level. The lines are for this coverage, and include the field of the species in the other cells. In three PBEsol tests outside metals, a quarter of the coverage moved a line by 0.14 to 0.37 eV, or 14 to 27% of the species' change to the vacuum level. A line also depends on its structure: bonds 0.02 Å shorter moved one molecule's Hf 4f by 0.22 eV.", "substrate": {"about": "Its own lines are of a hole in a supercell of 64 atoms of the bulk crystal, at the slab's calculated lattice. The scales' crystals have lattices of their own, so even a pure metal's line can differ a little from the one that sets its scale.", "binding_energy_eV": {"Mo 3d5/2": {"r²SCAN": 227.9, "RPBE": 227.9, "PBEsol": 227.9}}, "clean_face's_work_function_eV": {"r²SCAN": 4.63, "RPBE": 4.45, "PBEsol": 4.74}, "work_function_with_the_species_in_r²SCAN_eV": 3.81}, "lines": [{"line": "Si 2p3/2", "atom": "Si1", "which_is": "Si in Si(nPr)Cl3, bonded to C and 3 Cl", "atoms_like_it_with_itself": 1, "bond_lengths_ang": {"C": [1.84], "Cl": [2.04, 2.08, 2.08]}, "height_over_the_clean_face's_outermost_heavy_atom_ang": 3.7, "binding_energy_eV": {"r²SCAN": 102.92, "RPBE": 102.68, "PBEsol": 102.65}, "shifts": [{"from": "free Si(nPr)Cl3's Si bonded to C and 3 Cl", "eV": {"r²SCAN": -1.34, "RPBE": -1.55, "PBEsol": -1.37}, "initial-state_part_in_r²SCAN_eV": 1.25, "final-state_part_in_r²SCAN_eV": -2.59}], "in_r²SCAN": {"bader_charge_without_and_with_the_hole_e": [2.79, 1.78], "species'_gain_of_bader_electrons_with_the_hole": 0.81, "correction_for_the_hole's_images_already_included_eV": -0.01}}, {"line": "Cl 2p3/2", "atom": "Cl2", "which_is": "Cl in Si(nPr)Cl3, bonded to Si, and to Mo of the surface", "atoms_like_it_with_itself": 2, "bond_lengths_ang": {"Si": [2.08], "surface Mo": [2.73]}, "height_over_the_clean_face's_outermost_heavy_atom_ang": 2.8, "binding_energy_eV": {"r²SCAN": 200.67, "RPBE": 200.55, "PBEsol": 200.5}, "shifts": [{"from": "free Si(nPr)Cl3's Cl bonded to Si", "eV": {"r²SCAN": -0.85, "RPBE": -1.04, "PBEsol": -0.88}, "initial-state_part_in_r²SCAN_eV": 1.68, "final-state_part_in_r²SCAN_eV": -2.53}], "in_r²SCAN": {"bader_charge_without_and_with_the_hole_e": [-0.77, -0.17], "species'_gain_of_bader_electrons_with_the_hole": 0.5, "correction_for_the_hole's_images_already_included_eV": -0.02}}, {"line": "C 1s", "atom": "C3", "which_is": "C in Si(nPr)Cl3, bonded to 2 H, C and Si", "atoms_like_it_with_itself": 1, "bond_lengths_ang": {"H": [1.1, 1.1], "C": [1.53], "Si": [1.84]}, "height_over_the_clean_face's_outermost_heavy_atom_ang": 3.6, "binding_energy_eV": {"r²SCAN": 284.86, "RPBE": 284.84, "PBEsol": 284.8}, "shifts": [{"from": "free Si(nPr)Cl3's C bonded to 2 H, C and Si", "eV": {"r²SCAN": -1.11, "RPBE": -1.27, "PBEsol": -1.15}, "initial-state_part_in_r²SCAN_eV": 1.02, "final-state_part_in_r²SCAN_eV": -2.13}], "in_r²SCAN": {"bader_charge_without_and_with_the_hole_e": [-0.83, -1.44], "species'_gain_of_bader_electrons_with_the_hole": 0.46, "correction_for_the_hole's_images_already_included_eV": -0.06}}, {"line": "Cl 2p3/2", "atom": "Cl4", "which_is": "Cl in Si(nPr)Cl3, bonded to Si", "atoms_like_it_with_itself": 1, "bond_lengths_ang": {"Si": [2.04]}, "height_over_the_clean_face's_outermost_heavy_atom_ang": 5.6, "doubt": "With a hole in every cell the work function is under 2 eV, so the species probably draws too many electrons. In one such test, putting the holes twice as far apart cut those by 30%, and the line by 0.11 eV. The hole draws much of an electron from the slab, although it lies over 4 Å above the surface. That state may be weak in a spectrum, whose main line would then lie higher.", "binding_energy_eV": {"r²SCAN": 200.86, "RPBE": 200.71, "PBEsol": 200.63}, "shifts": [{"from": "free Si(nPr)Cl3's Cl bonded to Si", "eV": {"r²SCAN": -0.66, "RPBE": -0.89, "PBEsol": -0.76}, "initial-state_part_in_r²SCAN_eV": 1.16, "final-state_part_in_r²SCAN_eV": -1.82}], "in_r²SCAN": {"bader_charge_without_and_with_the_hole_e": [-0.74, -0.1], "species'_gain_of_bader_electrons_with_the_hole": 0.67, "correction_for_the_hole's_images_already_included_eV": -0.14}}, {"line": "C 1s", "atom": "C5", "which_is": "C in Si(nPr)Cl3, bonded to 2 H and 2 C", "atoms_like_it_with_itself": 1, "bond_lengths_ang": {"H": [1.09, 1.1], "C": [1.52, 1.53]}, "height_over_the_clean_face's_outermost_heavy_atom_ang": 3.9, "binding_energy_eV": {"r²SCAN": 285.37, "RPBE": 285.34, "PBEsol": 285.25}, "shifts": [{"from": "free Si(nPr)Cl3's C bonded to 2 H and 2 C", "eV": {"r²SCAN": -1.01, "RPBE": -1.16, "PBEsol": -1.06}, "initial-state_part_in_r²SCAN_eV": 0.84, "final-state_part_in_r²SCAN_eV": -1.85}], "in_r²SCAN": {"bader_charge_without_and_with_the_hole_e": [0.09, -1.07], "species'_gain_of_bader_electrons_with_the_hole": 0.39, "correction_for_the_hole's_images_already_included_eV": -0.09}}, {"line": "C 1s", "atom": "C6", "which_is": "C in Si(nPr)Cl3, bonded to 3 H and C", "atoms_like_it_with_itself": 1, "bond_lengths_ang": {"H": [1.09, 1.09, 1.1], "C": [1.52]}, "height_over_the_clean_face's_outermost_heavy_atom_ang": 3.9, "binding_energy_eV": {"r²SCAN": 284.88, "RPBE": 284.88, "PBEsol": 284.76}, "shifts": [{"from": "free Si(nPr)Cl3's C bonded to 3 H and C", "eV": {"r²SCAN": -1.27, "RPBE": -1.41, "PBEsol": -1.31}, "initial-state_part_in_r²SCAN_eV": 0.66, "final-state_part_in_r²SCAN_eV": -1.93}], "in_r²SCAN": {"bader_charge_without_and_with_the_hole_e": [0.02, -1.12], "species'_gain_of_bader_electrons_with_the_hole": 0.37, "correction_for_the_hole's_images_already_included_eV": -0.1}}, {"line": "Mo 3d5/2", "atom": "Mo7", "which_is": "surface Mo bonded to 10 Mo, and to Cl of the species", "atoms_like_it_with_itself": 2, "bond_lengths_ang": {"Mo": "2.70 to 3.16", "species Cl": [2.73]}, "height_over_the_clean_face's_outermost_heavy_atom_ang": 0.1, "binding_energy_eV": {"r²SCAN": 227.74, "RPBE": 227.72, "PBEsol": 227.73}, "shifts": [{"from": "the substrate's own line", "eV": {"r²SCAN": -0.16, "RPBE": -0.18, "PBEsol": -0.16}, "initial-state_part_in_r²SCAN_eV": -0.01, "final-state_part_in_r²SCAN_eV": -0.15}], "in_r²SCAN": {"bader_charge_without_and_with_the_hole_e": [0.05, -0.38], "correction_for_the_hole's_images_already_included_eV": 0.0}}], "agreement_of_the_functionals": {"shifts_whose_sign_they_agree_on": 7, "shifts_whose_sign_they_disagree_on": 0, "their_mean_span": "0.15 eV, or 17% of the shifts' mean size"}, "clean_face's_top_atoms'_binding_energies_in_r²SCAN_eV": ["Mo bonded to 10 Mo, 0.0 Å deep: 227.71", "Mo bonded to 14 Mo, 2.1 Å deep: 228.03"], "structure": {"about": "In Å, with z along the outward normal. The atoms with lines are numbered, and the rest of the species and the slab's nearest atoms follow.", "cell_ang": [[10.891, 0.0, 0.0], [-3.63, 10.268, 0.0], [0.0, 0.0, 23.0]], "atoms": ["Si1 0.00 0.00 0.00", "Cl2 -0.42 -1.84 -0.86", "C3 -1.42 1.17 -0.09", "Cl4 0.53 -0.38 1.93", "C5 -1.04 2.63 0.21", "C6 -2.27 3.52 0.23", "Mo7 -0.45 -1.68 -3.59", "H -2.98 3.22 1.01", "H -2.80 3.47 -0.73", "H -2.00 4.57 0.39", "H -0.35 2.98 -0.56", "H -0.52 2.69 1.17", "H -1.89 1.10 -1.08", "H -2.16 0.80 0.62", "Cl 1.71 0.76 -0.91", "Mo -1.36 0.90 -3.68", "Mo -1.34 -2.96 -5.79", "Mo 0.47 -0.39 -5.79", "Mo 1.38 0.90 -3.59", "Mo -3.18 -1.68 -3.67", "Mo 0.47 -4.26 -3.67", "Mo 2.31 -1.70 -3.69", "Mo 1.37 -6.81 -3.66", "Mo 1.37 -2.96 -5.78", "Mo -2.25 -0.40 -5.79", "Mo -2.26 -4.26 -3.66", "Mo 4.10 -6.80 -3.67", "Mo -4.07 0.89 -3.66"]}, "run_times": ["the ground state of a slab in VASP, in PBEsol and then RPBE and then r²SCAN (78 atoms): 2,829 s on 16 vCPUs (AMD EPYC).", "a core hole of a slab in VASP, in PBEsol and then RPBE and then r²SCAN, 7 runs (78 atoms): 2,544 to 5,026 s each on 16 vCPUs (AMD EPYC, Intel Xeon)."]}